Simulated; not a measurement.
{"material": "amorphous SiO₂/largely crystalline HfO₂ with an oxide layer of 50% Sc and 50% Zr", "family": "dipole layers between amorphous silica and largely crystalline hafnia", "design": {"dopant": "Sc", "codopant": "Zr", "share": 50}, "added_cations_1e14_per_cm2": {"Sc": 3.63, "Zr": 3.63}, "method": "Learned potentials made this structure. NEP89 quenched the two films, and PET-MAD relaxed them, and then, with every mass set to 25 u, melted the middle of the stack at 5000 K, held it at 3200 K for 4.5 ps, cooled it to 1400 K in 9 ps and then to 100 K, and relaxed it. r²SCAN at 500 eV (PAW, Γ point, dipole correction) then relaxed it for up to 12 steps, towards 0.12 eV/Å. Atoms tagged 0 stayed where the potentials put them, and those tagged 2 moved as one body. The undoped stacks' and crystalline oxides' values were calculated beforehand in the DFT code, with the same PAW files. A threshold shift is the vacuum step of a blank, which is the same stack with a layer of HfO₂, less this stack's.", "check_against_measurements": "This method missed its check: for six elements, differences between mean shifts were 0.32 V off, where 0.25 was allowed and predicting no change gives 0.44. That supports a large change's direction, and not its size. The other quantities are unchecked. Measured with Sc alone, in other stacks: −0.05 V for a whole film of its oxide, with fixed charge taken out (Adachi et al., ECS Transactions 11(4), 157, 2007). No measured shift was compared for Zr.", "limits": "There is no silicon channel, gate metal or fixed charge, and the layer was put at the interface by hand. The potentials have no explicit long-range electrostatics. PET-MAD's energies favour large dipoles more than r²SCAN's do, so it probably exaggerates differences between layers. The slab's free faces can set its gap. The melt's height is fixed by an assumed volume for each oxide, which the added thickness mostly repeats.", "note": "This is one small glass. Its step scatters from glass to glass by 0.6 to 1.2 V, depending on the layer, so only the mean of many is a prediction. A state's shares are as the DFT code divides it among the atoms, and another division would give other shares.", "zero_of_the_shifts": "The blank only adds HfO₂ to HfO₂, which should shift nothing, yet its vacuum step lies 0.26 ± 0.05 V from that of the stack with no layer, for an unknown cause. So the zero of these shifts is unsure by about that much, and those from the blank were mostly more negative than the measured ones. This layer's mean shift is negative from the blank and positive from the stack with no layer, so the calculation doesn't show which way it moves a threshold.", "threshold_shift_of_all_cells_V": {"mean": -0.01, "standard_error": 0.059, "cells": 127, "mean_from_the_stack_with_no_layer": 0.251}, "r2SCAN": {"vacuum_step_hafnia_less_silica_eV": -1.004, "slab_gap_eV": 4.286, "highest_filled_state_shares": {"Si": 0.0, "O": 0.95, "Hf": 0.03, "Zr": 0.02, "Sc": 0.0}, "lowest_empty_state_shares": {"Si": 0.0, "O": 0.39, "Hf": 0.57, "Zr": 0.03, "Sc": 0.0}, "threshold_shift_V": -0.524, "largest_force_left_eV_per_angstrom": 0.335, "dopants": {"Sc": {"effective_coordination_number": 4.34, "oxygen_bond_angstrom": 2.018, "share_of_its_oxygens_on_Si": 0.44, "share_of_its_oxygens_on_Hf": 0.62}, "Zr": {"effective_coordination_number": 5.83, "oxygen_bond_angstrom": 2.094, "share_of_its_oxygens_on_Si": 0.1, "share_of_its_oxygens_on_Hf": 0.9}}, "Si_O_Si_bridges": 43, "oxygens_on_one_Si": 10, "O_O_bonds": 0}, "structure_from_the_learned_potentials": {"cell_angstrom": [10.5, 10.5, 29.0], "elements": "Si O O O O O O O O O Si O Si O O Si Si Si O O O O Si O O O O O Si O O Si O O O Si Si O O O O O O O O Si O Si O O Si Si Si O Si Si Si Si O O Si O O Si O O O Si O O Si O O O Hf Hf Hf O O Hf Hf O O O O Hf O O O Hf O O Hf O O O Hf O O Hf Hf Hf O Hf O O O O Hf O Hf O O O Hf Hf O O O O Hf O Hf O Hf O O O O Hf O O O O O O O Hf O O O O Hf Hf O Zr Sc O Zr O Zr O Zr O O Sc Sc O O Sc O O O O O O", "tags": "1011111110001011000010010010010011111100010010001011111110001100110001112112111111112222111212121212212112212222211121222121221212221121112112221111111111111111111111", "positions_angstrom": [[10.451, 3.703, 15.11], [1.604, 3.578, 8.637], [9.082, 1.704, 9.506], [0.463, 2.951, 10.837], [6.683, 3.25, 13.939], [8.033, 9.988, 10.124], [9.128, 0.814, 14.725], [5.448, 4.232, 10.069], [5.504, 10.183, 10.733], [5.848, 6.997, 9.0], [1.526, 3.075, 7.104], [8.261, 9.441, 5.373], [10.236, 1.521, 10.626], [1.726, 1.472, 7.039], [9.541, 6.562, 11.867], [0.527, 6.985, 11.189], [8.939, 3.014, 6.019], [4.393, 4.19, 7.046], [9.164, 0.213, 7.496], [5.529, 4.785, 5.988], [4.106, 1.678, 9.956], [5.599, 0.946, 6.202], [9.341, 0.075, 5.879], [1.032, 0.084, 13.595], [7.541, 5.536, 7.558], [2.897, 3.779, 6.441], [5.089, 2.972, 12.145], [0.413, 10.182, 5.617], [8.28, 0.438, 8.817], [1.443, 7.703, 12.307], [4.138, 5.215, 8.279], [7.196, 8.347, 6.005], [1.038, 5.565, 10.509], [7.699, 4.418, 11.741], [0.682, 0.335, 10.021], [10.26, 1.124, 13.622], [1.396, 9.482, 9.505], [6.732, 6.797, 11.986], [1.435, 9.415, 7.857], [3.192, 10.084, 5.968], [8.231, 4.339, 5.316], [9.716, 1.056, 12.075], [5.116, 2.912, 7.742], [6.744, 0.899, 8.532], [8.211, 6.431, 9.813], [7.1, 5.345, 5.998], [7.702, 2.66, 7.043], [7.386, 6.855, 8.501], [2.919, 9.693, 10.186], [7.171, 6.848, 5.318], [1.472, 4.03, 10.196], [4.949, 5.738, 9.574], [4.374, 3.121, 10.67], [7.15, 1.702, 11.616], [4.284, 0.049, 9.758], [8.057, 6.027, 11.397], [7.01, 0.044, 11.327], [1.708, 10.411, 6.6], [7.702, 8.119, 7.535], [9.097, 1.572, 5.228], [6.797, 3.147, 12.311], [3.788, 2.917, 15.46], [4.488, 10.1, 8.198], [6.295, 1.896, 7.34], [0.605, 8.13, 9.972], [3.934, 0.176, 13.466], [5.653, 8.899, 6.023], [4.717, 10.113, 6.588], [10.487, 3.394, 6.53], [2.945, 3.828, 10.857], [5.109, 6.729, 12.316], [4.312, 6.391, 10.922], [4.768, 5.907, 23.772], [3.815, 5.879, 19.819], [4.316, 6.986, 15.14], [6.207, 9.41, 22.246], [1.074, 7.108, 15.983], [9.039, 2.26, 19.857], [6.47, 5.902, 20.131], [7.985, 0.546, 19.542], [2.677, 7.633, 19.642], [2.513, 8.158, 14.826], [1.546, 4.245, 18.199], [9.053, 9.204, 19.344], [2.327, 5.909, 23.721], [0.957, 2.409, 22.24], [10.019, 9.409, 23.772], [5.092, 0.66, 21.954], [6.636, 7.66, 18.127], [7.96, 4.109, 19.645], [6.92, 4.593, 18.004], [10.341, 7.659, 21.958], [2.432, 9.264, 13.21], [5.094, 7.658, 21.959], [5.655, 5.777, 16.164], [10.343, 4.16, 21.956], [0.101, 2.365, 18.365], [2.327, 2.41, 23.714], [7.144, 9.747, 12.683], [8.873, 4.158, 23.349], [6.21, 2.409, 22.25], [0.054, 5.726, 18.546], [10.019, 5.909, 23.772], [7.775, 7.648, 19.722], [1.302, 9.385, 20.021], [5.093, 4.158, 21.958], [2.368, 0.657, 21.758], [4.225, 4.034, 18.032], [0.958, 5.91, 22.246], [2.327, 9.413, 23.719], [3.62, 4.157, 23.346], [7.578, 2.412, 23.728], [7.621, 4.155, 21.765], [9.928, 6.402, 16.832], [5.288, 2.276, 18.25], [2.83, 4.1, 19.733], [7.62, 0.664, 21.765], [3.849, 2.337, 19.873], [7.62, 7.659, 21.764], [4.768, 9.408, 23.77], [3.621, 0.657, 23.344], [6.524, 2.404, 19.872], [6.207, 5.908, 22.248], [9.338, 0.76, 17.824], [3.622, 7.657, 23.348], [7.577, 9.412, 23.719], [6.75, 0.358, 17.944], [2.37, 4.161, 21.76], [6.524, 9.421, 20.093], [8.872, 7.658, 23.348], [10.021, 2.408, 23.769], [10.341, 0.658, 21.954], [9.009, 6.032, 19.789], [4.186, 0.615, 18.025], [4.768, 2.406, 23.772], [1.281, 2.423, 20.082], [1.433, 0.699, 18.116], [2.743, 0.602, 19.656], [7.578, 5.91, 23.721], [1.316, 7.532, 18.097], [0.574, 2.842, 16.37], [2.37, 7.659, 21.764], [0.958, 9.409, 22.244], [8.873, 0.658, 23.349], [3.854, 9.368, 19.828], [7.01, 4.279, 15.799], [7.73, 0.906, 16.07], [1.303, 5.946, 20.181], [5.259, 9.301, 18.253], [4.854, 5.755, 13.577], [0.21, 9.565, 18.058], [0.959, 4.996, 15.059], [5.313, 5.926, 18.312], [2.889, 6.064, 16.27], [6.102, 0.723, 14.978], [2.487, 4.068, 16.294], [4.759, 1.967, 14.152], [0.247, 8.941, 16.24], [6.666, 2.557, 16.664], [5.644, 9.606, 13.959], [9.469, 4.051, 18.276], [0.158, 2.716, 13.832], [8.909, 4.158, 15.346], [4.487, 8.1, 12.989], [4.082, 7.646, 18.044], [5.327, 8.597, 15.706]]}, "structure_after_r2SCAN": {"cell_angstrom": [10.5, 10.5, 29.0], "elements": "Si O O O O O O O O O Si O Si O O Si Si Si O O O O Si O O O O O Si O O Si O O O Si Si O O O O O O O O Si O Si O O Si Si Si O Si Si Si Si O O Si O O Si O O O Si O O Si O O O Hf Hf Hf O O Hf Hf O O O O Hf O O O Hf O O Hf O O O Hf O O Hf Hf Hf O Hf O O O O Hf O Hf O O O Hf Hf O O O O Hf O Hf O Hf O O O O Hf O O O O O O O Hf O O O O Hf Hf O Zr Sc O Zr O Zr O Zr O O Sc Sc O O Sc O O O O O O", "tags": "1011111110001011000010010010010011111100010010001011111110001100110001112112111111112222111212121212212112212222211121222121221212221121112112221111111111111111111111", "positions_angstrom": [[10.931, 3.317, 14.763], [1.604, 3.578, 8.637], [9.106, 1.681, 9.503], [0.51, 2.905, 10.821], [6.994, 3.055, 13.816], [8.105, 9.877, 10.019], [9.618, 0.421, 14.543], [5.541, 4.174, 9.991], [5.61, 10.087, 10.688], [5.848, 6.997, 9.0], [1.526, 3.075, 7.104], [8.261, 9.441, 5.373], [10.328, 1.466, 10.539], [1.726, 1.472, 7.039], [9.648, 6.449, 11.835], [0.677, 6.878, 11.282], [8.939, 3.014, 6.019], [4.393, 4.19, 7.046], [9.164, 0.213, 7.496], [5.529, 4.785, 5.988], [4.219, 1.619, 9.974], [5.599, 0.946, 6.202], [9.341, 0.075, 5.879], [1.394, -0.243, 13.24], [7.541, 5.536, 7.558], [2.897, 3.779, 6.441], [5.284, 2.923, 12.092], [0.413, 10.182, 5.617], [8.28, 0.438, 8.817], [1.576, 7.372, 12.54], [4.138, 5.215, 8.279], [7.196, 8.347, 6.005], [1.172, 5.507, 10.523], [7.884, 4.27, 11.584], [0.817, 0.373, 9.866], [10.634, 0.761, 13.361], [1.495, 9.459, 9.515], [6.854, 6.598, 11.951], [1.435, 9.415, 7.857], [3.192, 10.084, 5.968], [8.231, 4.339, 5.316], [9.858, 0.807, 11.926], [5.116, 2.912, 7.742], [6.744, 0.899, 8.532], [8.277, 6.429, 9.769], [7.1, 5.345, 5.998], [7.702, 2.66, 7.043], [7.386, 6.855, 8.501], [3.012, 9.643, 10.21], [7.171, 6.848, 5.318], [1.558, 3.964, 10.209], [4.997, 5.682, 9.554], [4.493, 3.07, 10.655], [7.273, 1.531, 11.56], [4.371, 0.0, 9.768], [8.187, 5.906, 11.317], [7.127, -0.114, 11.261], [1.708, 10.411, 6.6], [7.702, 8.119, 7.535], [9.097, 1.572, 5.228], [6.997, 3.013, 12.194], [4.381, 2.541, 15.52], [4.488, 10.1, 8.198], [6.295, 1.896, 7.34], [0.803, 8.121, 10.161], [4.277, -0.042, 13.532], [5.653, 8.899, 6.023], [4.717, 10.113, 6.588], [10.487, 3.394, 6.53], [3.037, 3.722, 10.842], [5.236, 6.652, 12.258], [4.374, 6.223, 10.939], [5.591, 5.403, 23.516], [4.568, 5.448, 19.634], [4.742, 6.69, 15.451], [7.029, 8.906, 21.99], [1.469, 6.638, 15.425], [9.818, 1.774, 19.629], [7.293, 5.393, 19.916], [8.705, 0.084, 19.294], [3.349, 7.152, 19.358], [3.104, 7.916, 14.798], [2.312, 3.689, 17.926], [9.791, 8.73, 19.042], [3.149, 5.405, 23.465], [1.779, 1.906, 21.984], [10.841, 8.905, 23.516], [5.915, 0.156, 21.698], [7.313, 7.189, 17.929], [8.74, 3.658, 19.39], [7.768, 4.286, 17.74], [11.164, 7.156, 21.702], [2.877, 8.98, 13.143], [5.916, 7.154, 21.703], [6.176, 5.355, 16.026], [11.165, 3.656, 21.7], [0.8, 1.865, 18.117], [3.149, 1.906, 23.458], [7.362, 9.512, 12.548], [9.695, 3.654, 23.093], [7.032, 1.905, 21.995], [0.835, 5.269, 18.244], [10.841, 5.405, 23.516], [8.538, 7.199, 19.472], [2.057, 8.919, 19.793], [5.915, 3.654, 21.702], [3.19, 0.153, 21.503], [5.112, 3.585, 17.981], [1.78, 5.406, 21.99], [3.149, 8.909, 23.463], [4.443, 3.653, 23.091], [8.4, 1.908, 23.472], [8.443, 3.651, 21.509], [10.57, 5.888, 16.556], [5.96, 1.726, 18.049], [3.611, 3.609, 19.471], [8.442, 0.16, 21.509], [4.583, 1.791, 19.638], [8.442, 7.155, 21.508], [5.59, 8.904, 23.514], [4.443, 0.153, 23.088], [7.307, 1.924, 19.601], [7.029, 5.404, 21.992], [9.972, 0.325, 17.555], [4.444, 7.154, 23.092], [8.4, 8.908, 23.463], [7.38, -0.111, 17.73], [3.193, 3.657, 21.504], [7.321, 8.945, 19.87], [9.694, 7.154, 23.092], [10.843, 1.904, 23.513], [11.164, 0.154, 21.698], [9.812, 5.609, 19.49], [4.819, 0.11, 17.743], [5.59, 1.902, 23.517], [2.048, 1.899, 19.81], [2.097, 0.194, 17.808], [3.425, 0.083, 19.364], [8.4, 5.406, 23.465], [1.909, 7.153, 17.855], [1.085, 2.505, 16.047], [3.192, 7.155, 21.508], [1.78, 8.905, 21.988], [9.695, 0.155, 23.093], [4.585, 8.817, 19.478], [7.596, 3.92, 15.672], [8.275, 0.488, 15.896], [2.083, 5.422, 19.892], [5.939, 8.81, 17.886], [4.963, 5.843, 13.615], [0.872, 9.061, 17.717], [1.429, 4.596, 14.565], [6.074, 5.444, 18.195], [3.15, 5.626, 16.071], [6.586, 0.433, 14.836], [2.884, 3.638, 15.944], [5.218, 1.675, 14.08], [0.644, 8.445, 15.908], [7.358, 2.171, 16.532], [5.965, 9.327, 13.91], [10.243, 3.586, 18.067], [0.641, 2.302, 13.533], [9.417, 3.802, 14.989], [4.743, 8.148, 12.591], [4.708, 7.056, 17.668], [5.859, 8.36, 15.747]]}, "run_times": ["melt and quench of 2 cells with the learned potential PET-MAD, 64 runs (166 atoms): 2,042 to 5,586 s each on 4 vCPUs (AMD EPYC, Intel Xeon).", "r²SCAN relaxation, 128 runs (166 atoms): 121 to 901 s each on 16 vCPUs (AMD EPYC, Intel Xeon).", "HSE06 single point, 4 runs (166 atoms): 577 to 1,641 s each on 16 vCPUs (AMD EPYC, Intel Xeon)."]}